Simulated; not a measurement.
{"formula": "Sr4AlNbO8", "space_group": "P2_1/c", "property": "band gap under pressure", "method": {"name": "r²SCAN, from cells of slightly less and more volume with the shape and atoms relaxed, at 0 K", "program": "dft", "known_error": "In our tests of r²SCAN on nine mostly stiff crystals without moments, the gap's dE/d ln V was on average 1.0 eV from the measured one and its dE/dP 7 meV per GPa, though a soft crystal's error per GPa can be many times that."}, "notes": ["The remaining notes are on the crystal's structure and ground state.", "In a wide-gap oxide of Ti, V, Nb, Ta, Mo or W, the gap in r²SCAN is typically 0 to 15% below the measured edge of absorption, by our tests."], "caution": "Some of these results are doubtful; see the notes after them.", "structure": {"cell": {"a": 7.175, "b": 5.821, "c": 19.715, "beta": 97.55}, "sites": [["Sr", "4e", 0.0019, 0.2499, 0.3651], ["Sr", "4e", 0.2115, 0.2205, 0.5463], ["Sr", "4e", 0.3611, 0.7162, 0.7906], ["Sr", "4e", 0.4738, 0.7516, 0.0966], ["Al", "4e", 0.2321, 0.7163, 0.4428], ["Nb", "4e", 0.1609, 0.2406, 0.7111], ["O", "4e", 0.0026, 0.5108, 0.7442], ["O", "4e", 0.049, 0.7099, 0.8747], ["O", "4e", 0.1604, 0.699, 0.0219], ["O", "4e", 0.2526, 0.0844, 0.9431], ["O", "4e", 0.2885, 0.0333, 0.1617], ["O", "4e", 0.2964, 0.5097, 0.1786], ["O", "4e", 0.3212, 0.2239, 0.2948], ["O", "4e", 0.439, 0.6589, 0.9216]], "relaxed_in": "r²SCAN", "starting_structure": "a calculated one from the Materials Project"}, "values": {"gap_slope_with_pressure_meV_per_GPa": null, "gap_slope_with_log_volume_eV": null, "least_direct_gap_slope_with_log_volume_eV": null, "hydrostatic_bulk_modulus_GPa": 97.7}, "ground_state": {"method": "r²SCAN", "program": "dft", "energy_above_hull_meV_per_atom": 5, "band_gap_eV": 3.57, "magnetic_order": "none"}, "notes_on_the_results": {"notes": ["With 2% less and more volume (steps of 0.02 in ln V), and the shape and atoms relaxed, the pressure changes by +2.04 and −1.87 GPa, which is a bulk modulus of 97.7 GPa. Each 1% of volume changes a by 0.31%, b by 0.34% and c by 0.34%, and the angles too.", "The r²SCAN gap changes by −1 meV when squeezed and by +18 meV when stretched. Those make no single slope. The squeezed side alone gives a dE/d ln V of 0.03 eV and the stretched side 0.88, and neither counts as a result.", "The least direct gap changes by −3 meV when squeezed and by +20 meV when stretched. Those make no single slope. The squeezed side alone gives a dE/d ln V of 0.17 eV and the stretched side 1.01, and neither counts as a result."]}, "run_times": {"this_property": ["r²SCAN relaxation in a fixed cell, 9 runs (56 atoms, 60 k-points): from 37 s (4 steps) to 1.7 min (7 steps) on 16 vCPUs (AMD EPYC), summing to 11 min.", "r²SCAN single point with band energies, 3 runs (56 atoms, 12 k-points, bands at 25 k-points): 22 to 27 s each on 16 vCPUs (AMD EPYC), summing to 72 s.", "Together these used 3.3 vCPU-hours."]}}